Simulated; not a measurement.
{"formula": "CrO3", "space_group": "Pmc2_1", "property": "band gap", "method": {"name": "HSE06, without phonons or spin–orbit coupling, but for the values that name the coupling", "program": "dft", "known_error": "We have no test on chromates, and in our tests on 35 oxides of other early transition metals with wide gaps, HSE06 lay 1.0 eV above the measured edge of absorption on average."}, "notes": ["The chromate ion also absorbs light below this gap, by an excitation within the ion, so the gap is no edge of absorption.", "HSE06's band edges were sought on its k-mesh, at points where the ground state's bands lie at or near their edges, and where its own levels pointed to a narrower gap. So a place that symmetry doesn't fix is usually taken from those bands, and is only rough.", "Coordinates of k are in the reciprocal axes of the conventional cell."], "structure": {"cell": {"a": 3.069, "b": 6.475, "c": 5.414}, "sites": [["Cr", "2a", 0, 0.2296, 0], ["O", "2a", 0, 0.0048, 0.4245], ["O", "2a", 0, 0.3536, 0.7517], ["O", "2b", 0.5, 0.2834, 0.1447]], "relaxed_in": "r²SCAN+rVV10", "starting_structure": "a calculated one from the Alexandria database"}, "values": {"band_gap_eV": 2.97, "gap_type": "indirect", "valence_top_at": "near k = (0.33, 0, 0)", "conduction_bottom_at": "zone-boundary point k = (0.5, 0.5, 0)", "least_direct_gap_eV": 3.14, "least_direct_gap_at": "zone-boundary point k = (0.5, 0.5, 0)", "band_gap_with_spin_orbit_eV": 2.96}, "measured": ["Measured on CrO3 (Ama2): band gap 2.0 eV.", "Measured on CrO3 (phase not stated): optical gap 2.0 eV (crystalline phase).", "Measured on CrO3 (Ama2): optical gap 2.0 eV.", "Measured on CrO3 (Ama2): optical gap 2.0 eV (crystalline)."], "ground_state": {"method": "r²SCAN+rVV10", "program": "dft", "energy_above_hull_meV_per_atom": 90, "band_gap_eV": 1.88, "magnetic_order": "none"}, "notes_on_the_results": {"notes": ["The gap with spin–orbit coupling is HSE06's, less the 0.01 eV that the coupling takes from the gap in r²SCAN on this structure.", "The remaining notes are on the crystal's structure and ground state.", "Another structure of this formula, one from the Materials Project in space group Ama2, lies 47 meV per atom below the crystal."]}, "run_times": {"this_property": ["HSE06 single point with band energies (8 atoms, 108 k-points, bands at 7 k-points): 26 s on 16 vCPUs (Intel Xeon).", "r²SCAN single point, 2 runs (8 atoms): 5 s (90 k-points) and 10 s (360 k-points) on 4 vCPUs (AMD EPYC).", "r²SCAN single point with band energies, 3 runs (8 atoms, 90 k-points): from 6 s (bands at 14 k-points) to 16 s (bands at 118 k-points) on 4 vCPUs, summing to 34 s.", "r²SCAN+SOC single point with band energies (8 atoms, 90 k-points, with a search for the band edges over many further k-points): 13 s on 16 vCPUs (Intel Xeon).", "Together these used 14 vCPU-minutes.", "Of these, the runs added for a study of the band edges with spin–orbit coupling (methods run: r²SCAN, r²SCAN+SOC) used 6.7 vCPU-minutes.", "A calculation may also rest on runs that weren't added for it."]}}